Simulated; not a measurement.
{"formula": "Cu2ScF8", "space_group": "C2/m", "property": "phonon spectrum", "method": {"name": "harmonic phonons by finite displacements in r²SCAN", "program": "Our DFT code for the forces and phonopy 4.13 for the interpolation, with our own scripts for the force constants and sums", "known_error": "In our tests of r²SCAN, 11 of 136 crystals with a measured structure had an imaginary mode, and in 7 crystals whose lowest mode was at 20i to 73i cm⁻¹, VASP's lay within 9 cm⁻¹ of it."}, "notes": ["The force constants are from frozen waves at 8 distinct wavevectors, on a superlattice that is at least 8 Å across.", "Its magnetic state has less symmetry than its space group, as has any distortion that comes with it, which can split modes, and where it makes two kinds of one named point, the softer is listed.", "The electrons are smeared by 0.15 eV, which weakens any anomaly that comes from the Fermi surface.", "The zone's boundary is listed only where a wave doubles the cell.", "The k-points can move a metal's low modes far: in our tests a denser mesh raised one by half in one metal, and made a large imaginary one real in another.", "The spectrum is that of this magnetic state, and weak moments that the real metal lacks could hide an instability.", "The dispersion's lines are in the reciprocal axes of the conventional cell, and run from Γ up to the wave that doubles the primitive cell. A point with * is interpolated, which is least sure for the lowest branches, and can make a real mode imaginary. On a superlattice under 10 Å across, a low mode with * can be off by half or more, as one was in our test of HfVGe. The moments make some equivalent directions unlike. Each line is only one of those, and its indices don't say which.", "A negative frequency is an imaginary one.", "Wavevectors q are in the reciprocal axes of the conventional cell.", "The remaining notes are on the crystal's structure and ground state.", "Without a U, r²SCAN can turn an insulating oxide or halide with moments into a metal.", "r²SCAN can give a metal moments that are too large, or that the real one lacks, and can choose the wrong order."], "caution": "Some of these results are doubtful; see the notes after them.", "values": {"has_imaginary_modes": true, "most_imaginary_frequency_cm-1": -70, "most_imaginary_at": "q = (1/2, 1/2, 1/2)", "highest_frequency_cm-1": 635, "optical_frequencies_at_gamma_cm-1": [98, 125, 146, 153, 154, 165, 191, 207, 221, 223, 226, 245, 254, 254, 270, 303, 312, 315, 321, 337, 364, 396, 401, 430, 485, 486, 493, 508, 525, 613], "frequencies_at_zone_boundary_cm-1": {"q = (1/2, 1/2, 1/2)": [-70, 40, 88, 93, 102, 123, 125, 150, 150, 169, 174, 185, 200, 212, 225, 260, 264, 266, 283, 286, 299, 325, 348, 361, 392, 396, 423, 473, 475, 509, 520, 524, 608], "q = (1, 0, 1/2)": [-55, -7, 69, 117, 121, 134, 147, 150, 159, 173, 175, 177, 185, 191, 201, 238, 255, 260, 270, 300, 330, 346, 347, 365, 391, 415, 418, 478, 490, 508, 515, 528, 574], "q = (0, 0, 1/2)": [-46, 22, 70, 80, 104, 116, 132, 134, 142, 157, 176, 176, 206, 229, 230, 244, 257, 286, 288, 297, 305, 308, 327, 391, 396, 396, 420, 480, 488, 490, 509, 523, 595], "q = (1, 0, 0)": [54, 70, 73, 120, 135, 143, 143, 156, 175, 194, 196, 206, 209, 229, 236, 257, 271, 296, 297, 299, 300, 315, 341, 367, 416, 425, 428, 486, 493, 507, 520, 541, 594], "q = (1/2, 1/2, 0)": [70, 85, 89, 91, 123, 137, 149, 154, 170, 185, 199, 213, 216, 238, 252, 253, 264, 281, 290, 306, 317, 330, 346, 350, 398, 403, 426, 479, 484, 504, 522, 538, 635]}, "dispersion_cm-1": {"(ζ, 0, 0)": {"ζ = 0": [0, 0, 0, 98, 125, 146, 153, 154, 165, 191, 207, 221, 223, 226, 245, 254, 255, 270, 303, 312, 315, 321, 337, 364, 395, 401, 430, 485, 485, 493, 508, 525, 613], "ζ = 1/2*": [36, 57, 86, 115, 129, 140, 143, 162, 165, 191, 202, 209, 216, 226, 234, 256, 261, 280, 301, 305, 308, 314, 346, 381, 401, 414, 424, 481, 493, 505, 508, 530, 605], "ζ = 1": [54, 70, 73, 120, 135, 143, 143, 156, 175, 194, 196, 206, 209, 229, 236, 257, 271, 296, 297, 299, 300, 315, 341, 367, 416, 425, 428, 486, 493, 507, 520, 541, 594]}, "(0, ζ, 0)": {"ζ = 0": [0, 0, 0, 98, 125, 146, 153, 154, 165, 191, 207, 221, 223, 226, 245, 254, 255, 270, 303, 312, 315, 321, 337, 364, 395, 401, 430, 485, 485, 493, 508, 525, 613], "ζ = 1/2*": [53, 82, 84, 105, 120, 130, 150, 154, 172, 187, 197, 212, 230, 233, 252, 256, 264, 281, 295, 303, 319, 325, 339, 362, 372, 407, 435, 481, 485, 508, 526, 531, 634], "ζ = 1": [54, 70, 73, 120, 135, 143, 143, 156, 175, 194, 196, 206, 209, 229, 236, 257, 271, 296, 297, 299, 300, 315, 341, 367, 416, 425, 428, 486, 493, 507, 520, 541, 594]}, "(0, 0, ζ)": {"ζ = 0": [0, 0, 0, 98, 125, 146, 153, 154, 165, 191, 207, 221, 223, 226, 245, 254, 255, 270, 303, 312, 315, 321, 337, 364, 395, 401, 430, 485, 485, 493, 508, 525, 613], "ζ = 1/4*": [33, 51, 55, 87, 120, 140, 148, 158, 171, 173, 183, 204, 217, 225, 232, 239, 269, 276, 278, 293, 317, 324, 328, 376, 393, 399, 425, 482, 487, 492, 509, 523, 604], "ζ = 11/24*": [-48, 36, 70, 79, 109, 117, 132, 134, 143, 157, 176, 176, 206, 228, 229, 244, 257, 286, 288, 296, 306, 309, 327, 391, 396, 396, 420, 480, 488, 490, 509, 523, 596], "ζ = 1/2": [-46, 22, 70, 80, 104, 116, 132, 134, 142, 157, 176, 176, 206, 229, 230, 244, 257, 286, 288, 297, 305, 308, 327, 391, 396, 396, 420, 480, 488, 490, 509, 523, 595]}}, "density_of_states": {"bin_width_cm-1": 40, "percent_of_modes": [1, 4, 8, 11, 11, 10, 10, 9, 6, 6, 6, 3, 8, 4, 1, 2], "percent_imaginary": 0.8}, "mean_frequency_cm-1": null, "zero_point_energy_meV_per_atom": null, "vibrational_entropy_J_per_K_mol_atoms": null, "isochoric_heat_capacity_J_per_K_mol_atoms": null}, "structure": {"cell": {"a": 9.123, "b": 6.69, "c": 4.267, "beta": 91.89}, "sites": [["Cu", "4i", 0.3821, 0, 0.7463], ["Sc", "2a", 0, 0, 0], ["F", "4i", 0.1784, 0, 0.7381], ["F", "4i", 0.4073, 0, 0.2491], ["F", "8j", 0.1068, 0.2206, 0.2417]], "relaxed_in": "r²SCAN", "starting_structure": "a calculated one from the Alexandria database"}, "ground_state": {"method": "r²SCAN", "program": "our DFT code", "energy_above_hull_meV_per_atom": 44, "magnetic_order": "antiferromagnetic", "kind_of_order_is_decided_in_this_method": false}, "notes_on_the_results": {"notes": ["The imaginary modes weren't calculated again with more k-points, although too few can make one where the bands are steep.", "There are imaginary modes at 4 of the 8 wavevectors that were calculated. The lowest calculated mode is 70i cm⁻¹ at q = (1/2, 1/2, 1/2). It has 93% of its kinetic energy on F, and moves the atoms mostly along c. F moves furthest. So in r²SCAN the crystal would distort at 0 K, but that functional can invent such a mode in a magnetic metal. In our test it gave a stable ferromagnet (hcp Co) a mode of about 250i cm⁻¹ in two codes, where PBEsol has a real one at 266 cm⁻¹.", "The sums over the modes don't count as values, since they need every mode to be real. With every imaginary mode, which is 0.8% of all, taken as a real one of the same size, the sums over the zone give a mean frequency of 282 cm⁻¹, a zero-point energy of 52.4 meV per atom, and at 298 K an entropy of 23.8 and a heat capacity of 20.9 J/(K·mol of atoms). The lowest gap in the spectrum runs from 435 to 473 cm⁻¹.", "It's calculated as a metal, without LO–TO splitting, so if the real crystal has a gap, the top of each band of modes may be too low.", "The forces are those of its calculated antiferromagnetic order at 0 K.", "The remaining notes are on the crystal's structure and ground state.", "The magnetic order is undecided, since the lowest states are too close to rank with confidence.", "The ground state's Fermi level lies about 0.6 eV below a gap of about 0.8 eV, with 2 holes between them for every 22 atoms."]}, "run_times": {"this_property": ["Our DFT code, r²SCAN single point, 163 runs (spin-polarised): from 35 s (22 atoms, 240 k-points) to 9.7 min (44 atoms, 120 k-points) on 16 vCPUs, summing to 6.5 h.", "phonopy, phonon spectrum and thermal properties from given force constants (11 atoms): 2 s on 4 vCPUs (AMD EPYC).", "phonopy, phonon density of states from given force constants (11 atoms): 1 s on 4 vCPUs (AMD EPYC).", "phonopy, phonon dispersion from given force constants (11 atoms): 2 s on 4 vCPUs (AMD EPYC).", "Together these used 104 vCPU-hours."]}}